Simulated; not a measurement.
{"formula": "Dy2Co3Ge5", "space_group": "C2/c", "property": "magnetic ground state among collinear orders", "method": {"name": "r²SCAN", "program": "our DFT code", "known_error": "On metals of V to Ni other than oxides and halides in our tests, it told rightly whether a magnet has a net moment or is an antiferromagnet in 82 of 96, made strong magnets' net moments 14% too large on average, and gave moments to 13 of 22 that have no magnetic order. Its competing phases and elements may have used any of our builds. Put on one zero, their energies agreed within 0.13 meV per atom in nine of ten, but about one magnetic run in fifty ended in another state."}, "notes": ["The moments are spins alone, and a site's is that within a sphere whose radius is about 0.4 of its atom's shortest bond.", "A label such as Co1 counts that element's sites, in the structure's order.", "Moments that are too large can reverse the polarisation's sign, as they do in iron.", "Dy is calculated as trivalent, with its 4f electrons held in the core, so their moment and levels are left out. Its PAW file is pslibrary's, regenerated with an added f projector that was set by agreement with VASP.", "In our tests r²SCAN made most magnetic metals' net moments too large, a few by over half. A weak moment can be several times too large, and even a large one may not be real."], "caution": "Some of these results are doubtful; see the notes after them.", "structure": {"cell": {"a": 11.025, "b": 11.672, "c": 5.729, "beta": 119.84}, "sites": [["Dy", "8f", 0.2344, 0.1371, 0.233], ["Co", "4e", 0, 0.5039, 0.25], ["Co", "8f", 0.1022, 0.1394, 0.6169], ["Ge", "4e", 0, 0.0066, 0.25], ["Ge", "4e", 0, 0.2688, 0.25], ["Ge", "4e", 0, 0.7208, 0.25], ["Ge", "8f", 0.1656, 0.406, 0.1698]], "relaxed_in": "r²SCAN", "starting_structure": "a calculated one from the Materials Project"}, "values": {"magnetic_order_without_4f_moments": "ferromagnetic", "kind_of_order_is_decided_in_this_method": true, "net_moment_without_4f_moments_μB_per_formula_unit": 1.01, "magnetisation_without_4f_moments_T": 0.074, "site_moments_without_4f_moments_μB": {"Co1": 0.93, "Co2": 0.12}, "spin_polarisation_at_fermi_level_percent_without_4f_moments": -6, "list_of_orders": [{"order": "parallel spins", "energy_meV_per_magnetic_atom": 0}, {"order": "spins opposed in none of the Co1–Co1 pairs at 2.87 Å and half at 7.48 Å", "energy_meV_per_magnetic_atom": 7.9}, {"order": "spins opposed in none of the Co1–Co1 pairs at 2.87 Å and 3/4 at 7.48 Å", "energy_meV_per_magnetic_atom": 10.1}, {"order": "spins opposed in none of the Co1–Co1 pairs at 2.87 Å and all at 7.48 Å", "energy_meV_per_magnetic_atom": 15.3}, {"order": "spins opposed in all of the Co1–Co1 pairs at 2.87 Å and none at 7.48 Å", "energy_meV_per_magnetic_atom": 77}]}, "ground_state": {"method": "r²SCAN", "program": "our DFT code", "energy_above_hull_meV_per_atom": 0}, "notes_on_the_results": {"notes": ["By their coarse meshes of k-points, the list's energies can be several meV off.", "The polarisation is averaged over about 0.1 eV, and is negative since it favours the minority spin.", "This is the lowest state found from 11 collinear starts. The list's distances and energies, per magnetic atom, are from rougher runs with fewer k-points, on the structure relaxed from parallel spins. With the two compared states relaxed and with the full k-points, the best other state lies 6.5 meV per magnetic atom higher. The list leaves out further states, from +47 up. The atoms that count as magnetic here are 1/3 of the Co."]}}